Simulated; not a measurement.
{"formula": "Al1.25Y0.75O3", "space_group": "R-3c", "property": "random alloy", "of": {"alloy": "(Al1-xYx)2O3", "x": 0.375}, "method": {"name": "r²SCAN on a special quasirandom cell of 120 atoms, at 0 K and without the entropy of mixing; the gap is HSE06's without spin–orbit coupling, self-consistent on one k-point, plus what a dense mesh adds in the end members, and with degenerate band edges averaged", "program": "The DFT code, and icet 4.0 for the arrangement"}, "notes": ["The distances are means over each shared site's 6 nearest atoms in the structure that is given, and leave out any bond that the cell has formed since.", "The formation energy is relative to hcp Y (ferromagnetic in r²SCAN, unlike the real metal; the moments lower that metal by about 40 meV per Y atom), fcc Al and O₂ molecules."], "caution": "Some of these results are doubtful; see the notes after them.", "values": {"band_gap_eV": 5.78, "band_gap_with_spin_orbit_eV": 5.78, "gap_type": null, "bowing_at_this_x_eV": null, "end_members_gaps_in_this_structure_eV": {"Al2O3": 8.1, "Y2O3": 6.05}, "mixing_energy_meV_per_atom": 120.5, "interaction_parameter_eV_per_shared_site": 1.285, "formation_energy_eV_per_atom": -3.38, "density_g_per_cm3": 4.48, "volume_Å3_per_atom": 10.99, "volume_above_vegards_law_percent": 4.7, "mean_lengths_of_the_given_structures_bonds_Å": {"Al–O": 2.07, "Y–O": 2.4}}, "measured": ["Measured on undoped Y3Al5O12 (Ia-3d): band gap 6.5 eV.", "Measured on undoped Y3Al5O12 (garnet, Ia-3d): optical gap 6.2 eV (approximate, ultraviolet absorption).", "Measured on undoped Y3Al5O12 (Ia-3d): optical gap 6.5 eV (295 K, absorption onset)."], "structure": {"cell": {"a": 5.234, "c": 13.935}, "sites": [[{"Al": 0.625, "Y": 0.375}, "12c", 0, 0, 0.1377], ["O", "18e", 0.3025, 0, 0.25]], "relaxed_in": "r²SCAN", "starting_structure": "one between the relaxed Al2O3 and Y2O3, both begun in the structure of Al2O3, which is a measured one from the Crystallography Open Database"}, "ground_state": {"method": "r²SCAN", "program": "dft", "energy_above_hull_meV_per_atom": 198}, "notes_on_the_results": {"notes": ["The cell didn't keep the structure that is given, since its atoms moved up to 1.3 Å from their sites, so its values are those of a distorted form.", "The valence top has only 15% of its weight at Γ and the conduction bottom has only 33% of its weight at Γ, unlike an end member's, so the gap counts as neither direct nor indirect. It may be narrower in a larger cell.", "The bowing has no value, since a band edge is unlike the end members'. Taken as they stand, the gaps would give 6.81 eV.", "That figure is of the gap at Γ, which is 8.10 eV in Al2O3 and 6.16 in Y2O3.", "Among measured and predicted phases the hull is of Y3Al5O12 (Ia-3d), and lies 78 meV per atom below the end members in this structure, from which the mixing energy is taken.", "The structure is the supercell's average, in Al2O3's symmetry, and the atoms lie up to 1.32 Å from its sites. A learned potential took the relaxation's first steps, and DFT finished it.", "The crystal lies 198 meV per atom above another structure of this formula, a measured one (COD 4312143) in space group Ia-3d. That structure has a formation energy of −3.578 eV per atom and 10.8 Å³ per atom, and is listed with 80 atoms in its primitive cell. On its own mesh of k-points, that structure's gap is 5.1 eV in r²SCAN."], "on_the_method": {"known_error": "In our tests on crystals other than halides to which it gave 4 to 6 eV, HSE06 missed 14 measured band gaps by 0.4 eV on average, nearly always too narrow, and 28 edges of absorption by as much, either way."}}, "run_times": {"this_property": ["r²SCAN single point, 7 runs (10 atoms): from 3 s (100 k-points, spin-polarised) to 11 s (320 k-points) on 4 vCPUs, summing to 48 s.", "r²SCAN relaxation, 4 runs (10 atoms): from 5 s (100 k-points, 5 steps) to 7 s (50 k-points, 2 steps) on 4 vCPUs, summing to 26 s.", "r²SCAN relaxation (120 atoms, 2×2×2 k-mesh, 6 steps): 55 s on 16 vCPUs (AMD EPYC).", "r²SCAN single point with band energies, 7 runs (10 atoms): from 2 s (100 k-points, bands at 3 k-points) to 8 s (12 k-points, bands at 6 k-points) on 4 vCPUs, summing to 41 s.", "r²SCAN single point with band energies (120 atoms, 1 k-point, bands at 16 k-points): 62 s on 16 vCPUs (AMD EPYC).", "The learned potential PET-MAD, first guess at the structure, which DFT may not use (10 atoms): 17 s on 4 vCPUs (AMD EPYC).", "The learned potential PET-MAD, relaxations of the shaken end members, with the choice of their supercell (120 atoms): 43 s on 4 vCPUs (AMD EPYC).", "HSE06 single point with band energies, 4 runs (10 atoms, bands at 6 k-points): from 10 s (4×4×4 k-mesh) to 22 s (12 k-points) on 16 vCPUs (AMD EPYC), summing to 55 s.", "icet and the learned potential PET-MAD, search for a special quasirandom structure, and its relaxation to start DFT from (120 atoms): 3.7 min on 4 vCPUs (AMD EPYC).", "r²SCAN+SOC single point with band energies, 2 runs (10 atoms, 12 k-points, bands at 6 k-points): 5 to 9 s each on 4 vCPUs (AMD EPYC).", "HSE06 single point with unfolded bands (120 atoms, 1 k-point, bands at 6 k-points): 20 min on 16 vCPUs (AMD EPYC).", "Together these used 6.5 vCPU-hours.", "Its runs, timed or not, include those on its pure end members."]}}